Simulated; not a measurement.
{"formula": "Tl3Sr2US6", "space_group": "C2/m", "property": "altermagnetism and spin splitting", "method": {"name": "r²SCAN+rVV10", "program": "dft", "known_error": "Its classing of a given order agreed with a second analysis for all 137 antiferromagnets in our tests, so it is as sure as the calculated order and structure."}, "notes": ["The values leave out spin–orbit coupling.", "The remaining notes are on the crystal's structure and ground state.", "A partly filled 5f shell has several states in r²SCAN, and a calculation can end in one that is up to 0.1 eV per atom above the lowest, with another gap and another ranking of the magnetic orders.", "The moments on uranium are the spins alone, without the orbital moment, which opposes the spin and is usually as large or larger. The real moments on uranium, and their order, may be quite different, or they may vanish.", "r²SCAN puts the filled 5f levels of uranium too high and the empty ones too low, so the real gap may be much wider than r²SCAN's.", "With spin–orbit coupling a gap in r²SCAN+rVV10 is usually too narrow, so it needn't be nearer the real one than the gap without.", "r²SCAN+rVV10 can choose the wrong magnetic order, or give one to a crystal that really has none."], "values": {"is_altermagnet": false, "largest_spin_moment_within_a_sphere_μB": 1.22}, "structure": {"cell": {"a": 7.284, "b": 12.533, "c": 7.678, "beta": 107.97}, "sites": [["Tl", "2a", 0, 0, 0], ["Tl", "4g", 0, 0.331, 0], ["Sr", "4h", 0, 0.1659, 0.5], ["U", "2d", 0, 0.5, 0.5], ["S", "4i", 0.2738, 0, 0.7157], ["S", "8j", 0.2168, 0.3516, 0.7041]], "relaxed_in": "r²SCAN+rVV10", "starting_structure": "a calculated one from the Alexandria database"}, "ground_state": {"method": "r²SCAN+rVV10", "program": "dft", "energy_above_hull_meV_per_atom": 0, "magnetic_order": "antiferromagnetic"}, "notes_on_the_results": {"notes": ["In the calculated order, spins are parallel out to 7.28 Å, and opposed in all of the U–U pairs at 7.68 Å and in all at 8.80 Å. The real crystal's pattern can be another.", "It isn't an altermagnet, since a translation takes one spin's atoms to the other's, which makes the two spins' bands the same at every k-point. None of the orders that were searched is one."]}}